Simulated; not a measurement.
{"formula": "Ni3MnSe6", "space_group": "R3", "property": "magnetic moments under pressure", "method": {"name": "r²SCAN, from cells of slightly less and more volume with the shape and atoms relaxed, at 0 K", "program": "dft", "known_error": "In our tests of r²SCAN on three strongly magnetic metals, the net moment's fall with pressure was within 12% of the measured one in two of them, but three times too small in YFe₂, and in 29 crystals whose d ln m/d ln V was 1 or more, another meta-GGA found no magnetic order in half, and typically differed by a factor of two in the rest."}, "notes": ["The remaining notes are on the crystal's structure and ground state.", "A non-collinear magnetic order, of which none was calculated, may be lower.", "Without a U, r²SCAN can turn an insulating sulfide or selenide with moments into a metal, as r²SCAN did GaV₄S₈ in our tests, though most such metals had no gap in HSE06 either.", "r²SCAN can give a metal moments that are too large, or that the real one lacks, and can choose the wrong order."], "caution": "The crystal's structure or ground state is in some doubt; see the notes after the results.", "values": {"log_moment_slope_with_log_volume": 1.82, "hydrostatic_bulk_modulus_GPa": 81.7}, "structure": {"cell": {"a": 6.207, "c": 16.355}, "sites": [["Ni", "3a", 0, 0, 0], ["Ni", "3a", 0, 0, 0.1917], ["Ni", "3a", 0, 0, 0.5013], ["Mn", "3a", 0, 0, 0.6912], ["Se", "9b", 0.0041, 0.6883, 0.5946], ["Se", "9b", 0.0092, 0.3092, 0.0964]], "relaxed_in": "r²SCAN", "starting_structure": "a calculated one from the Alexandria database"}, "ground_state": {"method": "r²SCAN", "program": "dft", "energy_above_hull_meV_per_atom": 81, "magnetic_order": "antiferromagnetic", "kind_of_order_is_decided_in_this_method": false}, "notes_on_the_results": {"notes": ["With 2% less and more volume (steps of 0.02 in ln V), and the shape and atoms relaxed, in the same magnetic order, the pressure changes by +1.70 and −1.57 GPa, which is a bulk modulus of 81.7 GPa. Each 1% of volume changes a by 0.28% and c by 0.44%.", "The integral of the spin density's size, which is 0.65 μB per atom, changes by −3.77% when squeezed and by +3.52% when stretched, so d ln m/d ln V is 1.82.", "The remaining notes are on the crystal's structure and ground state.", "The magnetic order is undecided, since the lowest states are too close to rank with confidence.", "In its magnetic order, a distortion strains the crystal by up to 0.3% and shifts atoms by up to 0.03 Å, which is averaged out in the structure that is given."]}, "run_times": {"this_property": ["r²SCAN relaxation in a fixed cell, 9 runs (20 atoms, 256 k-points, spin-polarised): from 5.2 min (2 steps) to 13 min (5 steps) on 16 vCPUs (Intel Xeon), summing to 78 min."]}}